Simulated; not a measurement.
{"formula": "Cd3(AsO4)2", "space_group": "P2_1/c", "property": "point defect", "of": {"defect": "O vacancy", "site": ["O", "4e", 0.1204, 0.5624, 0.1089]}, "method": {"name": "HSE06 supercell at one k-point, with the atoms held where r²SCAN left them after a search in PBEsol, and corrected for its size", "program": "VASP 6.6.1, with our DFT code for the band gap and the permittivities, and pydefect 0.10.1 for the correction", "known_error": "Seven anion vacancies' levels were 0.5 eV from measured ones on average."}, "notes": ["Charges from +2 to 0 were calculated, in a supercell of 104 atoms whose images lie 10.6 Å apart. There, at one mean-value k-point, away from Γ, VASP relaxed seven defect structures with PBEsol, and then, with r²SCAN, the best at each charge that the defect held. A relaxation stops, often at its first step in the second functional, once it is predicted to gain under 4 meV more in the first or 8 meV in the second, and that gain is counted. One that runs out of steps may have up to 50 meV left. The size correction (after Kumagai and Oba) uses a static permittivity of 10.3 to 11.6 by axis. Of three sites it is on the one that is lowest at a charge of +2, by 0.71 and 1.74 eV in PBEsol. Its other charges were started only there, and on another site its levels may differ. Of the eight sites that O has, only three were calculated.", "Only the nearest neighbours are listed, so longer bonds may be left out.", "The remaining notes are on the crystal's structure and ground state.", "The gap of an oxide of Zn, Cd, In or tetravalent Sn in r²SCAN is often half the real one."], "caution": "Some of these results are doubtful; see the notes after them.", "values": {"host_band_gap_eV": 3.5, "stable_charges": [2, 0], "further_charges_may_be_stable": true, "transition_levels": [{"charges": "+2/0", "above_valence_band_eV": 2.13, "below_conduction_band_eV": 1.38}]}, "structure": {"cell": {"a": 9.283, "b": 12.048, "c": 6.634, "beta": 98.36}, "sites": [["Cd", "4e", 0.0513, 0.1165, 0.1557], ["Cd", "4e", 0.2817, 0.0809, 0.666], ["Cd", "4e", 0.356, 0.692, 0.6305], ["As", "4e", 0.082, 0.6366, 0.8922], ["As", "4e", 0.3931, 0.0877, 0.187], ["O", "4e", 0.0764, 0.2043, 0.5972], ["O", "4e", 0.0787, 0.5669, 0.6697], ["O", "4e", 0.1204, 0.5624, 0.1089], ["O", "4e", 0.2115, 0.7345, 0.8759], ["O", "4e", 0.2644, 0.0761, 0.9812], ["O", "4e", 0.2921, 0.1341, 0.3617], ["O", "4e", 0.47, 0.5383, 0.7518], ["O", "4e", 0.477, 0.6813, 0.3457]], "relaxed_in": "r²SCAN", "starting_structure": "a measured one from the Crystallography Open Database"}, "ground_state": {"method": "r²SCAN", "program": "our DFT code", "energy_above_hull_meV_per_atom": 0, "magnetic_order": "none"}, "notes_on_the_results": {"notes": ["VASP then ran HSE06 on three of the defect's structures and on the perfect cell, with the atoms held. Those are the states that were stable in r²SCAN or might become so, and the hybrid hasn't tested any other charge. The valence-band top is the perfect cell's highest level, moved by r²SCAN's step from its k-point to the true top, and the gap of 3.5 eV is HSE06's by our DFT code.", "As the Fermi level rises through the gap, the defect's charge goes from +2 to 0. (+2/0) lies 2.13 eV above the valence-band top and 1.38 eV below the conduction-band bottom. It takes more than one electron at once (negative U), and there the charge +1 lies 0.38 eV higher. No negative state was found to be stable in the gap.", "Counting from the valence-band top, the study from r²SCAN's energies, in the same gap, has (+2/0) at 2.04 eV.", "At a charge of +2, one O atom nearby moves 1.3 Å, to lie between two empty sites, and then has 1 As at 1.67 Å, while 3 other O atoms move 0.7 to 1.0 Å towards the site. At a charge of 0, its nearest As (at first 1.69 Å away) moves about 0.3 Å inwards.", "No run was made at a negative charge, since the search stops where PBEsol shows no level of the defect's own for more electrons, so such a state isn't ruled out.", "HSE06 often makes so wide a gap too narrow, by a few tenths of an eV or, in the widest, by over 2 eV, so levels may lie further from one edge or both than is given, and one just inside the true gap may be missed."]}, "run_times": {"this_property": ["Our DFT code, r²SCAN single point (52 atoms, 12 k-points): 28 s on 4 vCPUs (AMD EPYC).", "Our DFT code, HSE06 single point with band energies (52 atoms, 12 k-points, bands at 1 k-point): 5.1 min on 32 vCPUs (AMD EPYC).", "Our DFT code, r²SCAN single point with band energies (52 atoms, 45 k-points, bands at 4 k-points): 31 s on 16 vCPUs (AMD EPYC).", "Our DFT code, r²SCAN DFPT Γ-point phonons, permittivity and Born charges with their ground state (52 atoms, 24 k-points, further k-points of its own for the field's response): 10 min on 16 vCPUs (AMD EPYC).", "pydefect, finite-size charge corrections, 10 runs: 2 to 3 s each on 4 vCPUs, summing to 27 s.", "Its runs, timed or not, include those on the perfect crystal, and the semilocal search for the defect's structures."]}}